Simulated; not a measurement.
{"formula": "RbCrCl3", "space_group": "C2/c", "property": "relaxed structure and formation energy", "method": {"name": "r²SCAN+U+rVV10 (U = 1 eV on Cr)", "program": "dft", "known_error": "On oxides and halides with a U in our tests, it missed measured formation enthalpies by 0.03 eV per atom and volumes by 2% on average. Its competing phases and elements may have used any of our builds. Put on one zero, their energies agreed within 0.13 meV per atom in nine of ten, but about one magnetic run in fifty ended in another state."}, "notes": ["The hull is built from a list of measured and predicted phases of these elements, in the same method. Most of those were relaxed by a learned potential and then loosely by DFT, which in a few left the potential's cell as it was.", "The energies of the metals with a U, and of O₂, F₂ and Cl₂, each have a shift that is fitted to measured formation enthalpies.", "A label such as Cr1 counts that element's sites, in the structure's order.", "The formation energy is relative to bcc Rb, Cr's fitted energy and Cl₂'s fitted energy.", "In our tests on five chlorides and bromides, the gap in r²SCAN with a U was up to 1.5 eV too narrow.", "r²SCAN+U+rVV10 can choose the wrong magnetic order, or give one to a crystal that really has none."], "caution": "Some of these results are doubtful; see the notes after them.", "values": {"formation_energy_eV_per_atom": -1.753, "energy_above_hull_meV_per_atom": 0, "band_gap_eV": 1.56, "gap_is_direct": false, "least_direct_gap_eV": 1.63, "density_g_per_cm3": 3.12, "volume_Å3_per_atom": 25.96, "magnetic_order": "ferrimagnetic", "kind_of_order_is_decided_in_this_method": true, "net_moment_μB_per_formula_unit": 0.0, "dimensions_of_bonding": 3, "is_polar": false, "nearest_neighbours_Å": {"Cr–Cl": 2.38, "Rb–Cl": 3.32}, "neighbours": {"Rb": "12 Cl at 3.32 to 4.13 Å [distorted RbCl₁₂ anticuboctahedron]", "Cr1": "6 Cl (2 at 2.38, 2 at 2.44 and 2 at 2.75 Å) [CrCl₆ octahedron, uneven bonds, angles 81 to 99°]", "Cr2": "6 Cl (2 at 2.39, 2 at 2.43 and 2 at 2.74 Å) [CrCl₆ octahedron, uneven bonds, angles 82 to 96°]", "Cl1": "2 Cr at 2.43 and 2.44 Å (79° apart) and 3 Rb (2 at 3.49 and 1 at 3.53 Å)", "Cl2": "2 Cr at 2.39 and 2.75 Å (74° apart) and 4 Rb at 3.40 to 3.84 Å", "Cl3": "2 Cr at 2.38 and 2.74 Å (74° apart) and 4 Rb (3 at 3.32 to 3.53 and 1 at 4.09 Å)"}, "shortest_distances_of_other_pairs_Å": {"Cr–Cr": 3.11}, "lowest_mixture_of_other_formulas": [{"formula": "Rb4Cr3Cl10", "space_group": "I4/mmm", "share_of_atoms": 0.85, "formation_energy_eV_per_atom": -1.813, "structure_is_from": "Alexandria"}, {"formula": "CrCl2", "space_group": "Pnnm", "share_of_atoms": 0.15, "formation_energy_eV_per_atom": -1.346, "structure_is_from": "the Materials Project"}], "energy_above_that_mixture_meV_per_atom": -10}, "structure": {"cell": {"a": 12.09, "b": 6.942, "c": 12.392, "beta": 93.18}, "sites": [["Rb", "8f", 0.166, 0.4816, 0.3712], ["Cr", "4a", 0, 0, 0], ["Cr", "4e", 0, 0.9653, 0.25], ["Cl", "8f", 0.0789, 0.2136, 0.1399], ["Cl", "8f", 0.0841, 0.2738, 0.6427], ["Cl", "8f", 0.1674, 0.0144, 0.9073]], "relaxed_in": "r²SCAN+U+rVV10 (U = 1 eV on Cr)", "before_relaxation": {"source": "a calculated one from the Materials Project", "space_group": "C2", "cell": {"a": 12.469, "b": 7.144, "c": 12.822, "beta": 92.76}, "sites": [["Rb", "4c", 0.1635, 0, 0.1229], ["Rb", "4c", 0.1691, 0.0346, 0.62], ["Cr", "2a", 0, 0.4855, 0], ["Cr", "2b", 0, 0.5534, 0.5], ["Cr", "4c", 0.0027, 0.5165, 0.7503], ["Cl", "4c", 0.0733, 0.3129, 0.389], ["Cl", "4c", 0.0769, 0.7214, 0.8894], ["Cl", "4c", 0.0788, 0.7848, 0.3934], ["Cl", "4c", 0.0858, 0.2528, 0.8981], ["Cl", "4c", 0.1605, 0.5019, 0.1607], ["Cl", "4c", 0.1654, 0.5308, 0.6583]]}}, "notes_on_the_results": {"notes": ["DFT reaches this structure both by itself and after a learned potential has taken the relaxation's first steps. No distortion of lower symmetry was looked for, except any that an order of spins or orbitals brings, so the crystal may be unstable against one.", "The crystal's relaxation began in space group C2 with 20 atoms in the primitive cell, and ended within 0.03 Å of the higher symmetry of space group C2/c.", "Through its 6 Cl, each Cr shares faces with 2 Cr. That count leaves out Rb.", "Another structure of this formula, one from the Materials Project in space group C2/m, lies 3 meV per atom above the crystal, which counts as a tie, and has nearly the same volume.", "Its opposed Cr moments are equal, as in an antiferromagnet, and it counts as ferrimagnetic only because no symmetry relates their sites.", "Occupations of the d shells' natural orbitals, out of 1 for each spin, with U = 1 eV on Cr: Cr2, majority 0.99 × 2, 0.98 × 2, 0.28 and minority 0.18, 0.09, 0.06, 0.05, 0.04; Cr1, majority 0.99 × 2, 0.98 × 2, 0.28 and minority 0.18, 0.09, 0.06, 0.05, 0.04.", "The electrons with a U may settle in several states, and this is the lowest that a search found in this cell.", "The band gap runs from the top of the valence bands at Γ in the spin of the positive moments to the bottom of the conduction bands at the zone-boundary point k = (1, 0, −0.5) in the other. The least direct gap within one spin lies at a point near k = (0.04, 0.46, 0.02). Here k is in the reciprocal axes of the conventional cell."]}, "run_times": {"relaxation_and_ground_state": ["The learned potential PET-OMat, first guess at the structure, which DFT may not use (20 atoms): 14 s on 4 vCPUs (AMD EPYC).", "r²SCAN+U+rVV10 single point, 18 runs (spin-polarised): from 11 s (20 atoms, 24 k-points, light settings) to 58 s (40 atoms, 40 k-points) on 16 vCPUs, summing to 5.5 min.", "r²SCAN+U+rVV10 search for the lowest filling of the orbitals, 3 runs (20 atoms, spin-polarised, light settings): from 46 s (9 k-points) to 83 s (4 k-points) on 4 vCPUs (AMD EPYC), summing to 3.5 min.", "r²SCAN+U+rVV10 relaxation, 6 runs (spin-polarised): from 24 s (20 atoms, 16 k-points, 5 steps) to 58 s (40 atoms, 12 k-points, 8 steps) on 16 vCPUs, summing to 3.9 min.", "r²SCAN+U+rVV10 single point with band energies, 3 runs (20 atoms, 80 k-points, spin-polarised): from 25 s (bands at 15 k-points) to 52 s (bands at 55 k-points) on 16 vCPUs (AMD EPYC), summing to 2.0 min.", "Together these used 3.3 vCPU-hours."]}}